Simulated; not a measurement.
{"formula": "CaMg2As2", "space_group": "P-3m1", "property": "point defect", "of": {"defect": "Li on Ca's site"}, "method": {"name": "HSE06 supercell at one k-point, with the atoms held where r²SCAN left them after a search in PBEsol, and corrected for its size", "program": "VASP 6.6.1, with our DFT code for the band gap and the permittivities, and pydefect 0.10.1 for the correction"}, "notes": ["Charges from +1 to −1 were calculated, in a supercell of 50 atoms whose images lie 10.4 Å apart. There, at one mean-value k-point, away from Γ, VASP relaxed seven defect structures with PBEsol, and then, with r²SCAN, the best at each charge that the defect held. A relaxation stops, often at its first step in the second functional, once it is predicted to gain under 4 meV more in the first or 8 meV in the second, and that gain is counted. One that runs out of steps may have up to 50 meV left. The size correction (after Kumagai and Oba) uses a static permittivity of 13.2 to 15.6 by axis.", "Only the nearest neighbours are listed, so longer bonds may be left out.", "A shallow level's depth isn't the hybrid's own, since the model takes its mass and permittivity from the study in r²SCAN.", "The remaining notes are on the crystal's structure and ground state.", "The gap in r²SCAN is typically 20 to 30% too narrow, by our tests."], "caution": "Some of these results are doubtful; see the notes after them.", "structure": {"cell": {"a": 4.347, "c": 7.117}, "sites": [["Ca", "1a", 0, 0, 0], ["Mg", "2d", "1/3", "2/3", 0.3662], ["As", "2d", "1/3", "2/3", 0.7492]], "relaxed_in": "r²SCAN", "starting_structure": "a measured one from the Crystallography Open Database"}, "values": {"host_band_gap_eV": 1.91, "stable_charges": [0, -1], "transition_levels": [{"charges": "0/-1", "above_valence_band_eV": 0.03, "below_conduction_band_eV": 1.88, "kind": "shallow acceptor"}]}, "ground_state": {"method": "r²SCAN", "program": "our DFT code", "energy_above_hull_meV_per_atom": 0, "magnetic_order": "none"}, "notes_on_the_results": {"notes": ["VASP then ran HSE06 on two of the defect's structures and on the perfect cell, with the atoms held. Those are the states that were stable in r²SCAN or might become so, and the hybrid hasn't tested any other charge. The valence-band top is the perfect cell's highest level, moved by r²SCAN's step from its k-point to the true top, and the gap of 1.9 eV is HSE06's by our DFT code.", "As the Fermi level rises through the gap, the defect's charge goes from 0 to −1. (0/−1) is shallow: no deeper state of its hole was found, and a hydrogen-like model with a calculated band mass of 0.38 free-electron masses binds it by roughly 0.026 eV. No positive state was found to be stable in the gap.", "Counting from the valence-band top, the study from r²SCAN's energies, in the same gap, has (0/−1) shallow, about 0.026 eV from the valence-band top by a hydrogen-like model.", "At a charge of −1, it has 6 As at 3.08 to 3.12 Å and 6 Mg at 3.54 to 3.58 Å, where Ca had 6 As at 3.08 Å and 6 Mg at 3.62 Å.", "In HSE06 some of the charge is in a band at a charge of 0, so that state is left out.", "These further numbers aren't settled. A state at a charge of 0 isn't counted, since some of the charge is in a band. If it is counted, then by HSE06's own states, at 0 and −1, (0/−1) lies 0.07 eV above the valence-band top. The energy of so spread a hole depends on the cell. At its one k-point, the perfect crystal's highest filled level lies 0.21 eV below the valence-band top, and the hole gains up to 0.11 eV by exchange with itself."], "on_the_method": {"known_error": "Only two deep acceptors' levels were checked, which were 0.06 and 0.13 eV deeper than measured."}}, "run_times": {"this_property": ["Our DFT code, r²SCAN single point (5 atoms, 108 k-points): 4 s on 4 vCPUs (AMD EPYC).", "Our DFT code, HSE06 single point with band energies (5 atoms, 108 k-points, bands at 2 k-points): 23 s on 16 vCPUs (AMD EPYC).", "Our DFT code, r²SCAN single point with band energies (5 atoms, 196 k-points, bands at 4 k-points): 5 s on 4 vCPUs (AMD EPYC).", "Our DFT code, r²SCAN DFPT Γ-point phonons, permittivity and Born charges with their ground state (5 atoms, 144 k-points, 405-point k-mesh for the density and further k-points of its own for the field's response): 19 s on 16 vCPUs (AMD EPYC).", "pydefect, finite-size charge corrections, 7 runs: 2 to 3 s each on 4 vCPUs, summing to 16 s.", "Its runs, timed or not, include those on the perfect crystal, and the semilocal search for the defect's structures."]}}